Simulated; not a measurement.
{"material": "amorphous SiO₂/largely crystalline HfO₂ with an oxide layer of 50% Al and 50% Ra", "family": "dipole layers between amorphous silica and largely crystalline hafnia", "design": {"dopant": "Ra", "codopant": "Al", "share": 50}, "added_cations_1e14_per_cm2": {"Al": 3.63, "Ra": 3.63}, "method": "Learned potentials made this structure. NEP89 quenched the two films, and PET-MAD relaxed them, and then, with every mass set to 25 u, melted the middle of the stack at 5000 K, held it at 3200 K for 4.5 ps, cooled it to 1400 K in 9 ps and then to 100 K, and relaxed it. r²SCAN at 500 eV (PAW, Γ point, dipole correction) then relaxed it for up to 12 steps, towards 0.12 eV/Å. Atoms tagged 0 stayed where the potentials put them, and those tagged 2 moved as one body. The undoped stacks' and crystalline oxides' values were calculated beforehand in the DFT code, with the same PAW files. A threshold shift is the vacuum step of a blank, which is the same stack with a layer of HfO₂, less this stack's.", "check_against_measurements": "This method missed its check: for six elements, differences between mean shifts were 0.32 V off, where 0.25 was allowed and predicting no change gives 0.44. That supports a large change's direction, and not its size. The other quantities are unchecked. Measured with Al alone, in other stacks: +40 mV for each 10¹⁴/cm² (Suarez-Segovia et al., IEEE Electron Device Letters), and +0.12 V for 0.56 nm of its oxide (Zheng et al., IEEE Transactions on Electron Devices, 2022). No measured shift was compared for Ra.", "limits": "There is no silicon channel, gate metal or fixed charge, and the layer was put at the interface by hand. The potentials have no explicit long-range electrostatics. PET-MAD's energies favour large dipoles more than r²SCAN's do, so it probably exaggerates differences between layers. The slab's free faces can set its gap. The melt's height is fixed by an assumed volume for each oxide, which the added thickness mostly repeats.", "note": "This is one small glass. Its step scatters from glass to glass by 0.6 to 1.2 V, depending on the layer, so only the mean of many is a prediction. A state's shares are as the DFT code divides it among the atoms, and another division would give other shares.", "zero_of_the_shifts": "The blank only adds HfO₂ to HfO₂, which should shift nothing, yet its vacuum step lies 0.26 ± 0.05 V from that of the stack with no layer, for an unknown cause. So the zero of these shifts is unsure by about that much, and those from the blank were mostly more negative than the measured ones.", "threshold_shift_of_all_cells_V": {"mean": -0.494, "standard_error": 0.077, "cells": 127, "mean_from_the_stack_with_no_layer": -0.227}, "r2SCAN": {"vacuum_step_hafnia_less_silica_eV": -2.217, "slab_gap_eV": 3.446, "highest_filled_state_shares": {"O": 0.95, "Si": 0.01, "Hf": 0.02, "Ra": 0.01, "Al": 0.01}, "lowest_empty_state_shares": {"O": 0.4, "Si": 0.0, "Hf": 0.6, "Ra": 0.0, "Al": 0.0}, "threshold_shift_V": 1.046, "largest_force_left_eV_per_angstrom": 0.284, "dopants": {"Al": {"effective_coordination_number": 3.9, "oxygen_bond_angstrom": 1.767, "share_of_its_oxygens_on_Si": 0.29, "share_of_its_oxygens_on_Hf": 0.64}, "Ra": {"effective_coordination_number": 6.47, "oxygen_bond_angstrom": 2.842, "share_of_its_oxygens_on_Si": 0.29, "share_of_its_oxygens_on_Hf": 0.79}}, "Si_O_Si_bridges": 43, "oxygens_on_one_Si": 10, "O_O_bonds": 0}, "structure_from_the_learned_potentials": {"cell_angstrom": [10.5, 10.5, 29.0], "elements": "O O O O O Si Si O O O O O O O Si O O Si O O O Si Si Si Si O O Si O O O Si O Si O O O O O O O Si O O O Si O Si O O Si Si O O Si O Si O O Si Si O O O Si O Si O O Si O Si Hf Hf Hf Hf Hf O O O O Hf O O Hf O Hf Hf Hf O O O O Hf O Hf O O O O O O O O O O O O O O O Hf Hf O Hf O Hf O O O Hf O Hf O O O O Hf O Hf O Hf Hf Hf O O O O O O O O O Hf O O O Ra Al Al Ra O O Al Ra O Al O Ra O O O", "tags": "111011110011111000011110100010110000011011011000010000010010110001100001212121212122212122111222111222212211211212212212111122111111212212212211111111111111111111", "positions_angstrom": [[8.532, 1.076, 14.12], [2.656, 7.7, 10.392], [2.149, 4.681, 9.923], [6.349, 4.383, 5.618], [6.943, 9.023, 9.072], [5.69, 6.408, 13.327], [1.802, 3.664, 11.122], [5.362, 6.567, 11.679], [3.03, 7.819, 5.971], [0.044, 4.913, 8.349], [10.44, 0.392, 9.656], [9.74, 6.341, 12.652], [7.761, 10.439, 11.207], [7.593, 5.199, 10.868], [1.135, 0.671, 10.692], [4.617, 9.996, 6.139], [5.6, 1.878, 5.625], [1.66, 4.864, 8.405], [2.139, 3.711, 7.373], [1.767, 8.559, 13.025], [7.532, 7.764, 11.28], [7.807, 3.621, 10.607], [2.485, 8.888, 9.318], [7.954, 4.515, 5.883], [6.679, 6.494, 10.716], [3.749, 8.804, 8.32], [10.024, 2.492, 7.304], [2.183, 3.877, 5.752], [6.653, 3.017, 9.68], [4.959, 3.397, 7.698], [0.482, 4.005, 12.02], [0.406, 5.333, 13.059], [3.728, 3.622, 5.322], [8.817, 10.15, 6.019], [9.662, 0.844, 5.287], [1.021, 2.878, 5.157], [1.15, 9.013, 8.317], [5.454, 2.354, 12.832], [6.278, 6.529, 9.167], [2.187, 6.271, 7.81], [6.242, 9.978, 13.524], [4.134, 2.216, 11.761], [5.723, 0.973, 8.097], [9.38, 8.609, 9.827], [2.393, 10.25, 10.224], [6.803, 7.678, 8.169], [1.872, 5.429, 5.343], [10.202, 9.527, 8.801], [5.679, 7.827, 7.0], [1.528, 2.22, 10.491], [5.149, 3.364, 6.07], [10.038, 2.383, 5.676], [9.385, 9.998, 7.52], [8.171, 4.303, 7.498], [5.798, 0.552, 6.515], [4.426, 2.085, 10.172], [9.48, 3.697, 8.246], [8.848, 3.365, 5.136], [7.776, 3.114, 12.156], [4.233, 8.568, 6.805], [7.916, 9.091, 10.38], [9.152, 3.287, 9.782], [7.244, 10.468, 6.135], [8.555, 5.945, 5.366], [9.135, 7.288, 6.085], [3.167, 3.503, 12.014], [5.418, 2.359, 8.893], [8.223, 7.359, 7.444], [0.26, 7.228, 6.263], [1.817, 6.752, 6.298], [8.934, 8.699, 5.284], [6.65, 3.434, 13.309], [0.936, 1.241, 23.427], [8.049, 4.867, 19.673], [3.53, 2.991, 22.342], [9.376, 9.246, 16.273], [8.778, 6.491, 22.319], [4.387, 7.135, 13.894], [2.414, 4.74, 22.047], [6.627, 6.385, 19.999], [7.659, 4.742, 22.035], [2.993, 7.336, 12.321], [4.901, 2.995, 23.816], [7.343, 9.985, 23.852], [6.195, 1.24, 23.439], [5.044, 1.644, 19.173], [3.531, 6.493, 22.34], [7.605, 1.599, 15.866], [8.776, 9.991, 22.318], [2.087, 2.989, 23.864], [3.444, 10.143, 15.256], [0.99, 2.337, 19.338], [8.618, 10.156, 20.24], [6.195, 4.741, 23.436], [10.145, 2.991, 23.794], [0.94, 4.738, 23.429], [7.65, 10.024, 16.054], [9.172, 9.138, 13.043], [0.618, 0.443, 12.222], [4.94, 1.247, 21.857], [4.941, 8.241, 21.856], [7.344, 6.491, 23.85], [2.086, 6.491, 23.856], [10.454, 0.28, 17.394], [7.66, 8.24, 22.032], [10.187, 1.244, 21.838], [3.066, 3.286, 20.235], [2.582, 8.568, 17.472], [10.188, 8.245, 21.839], [7.125, 4.517, 18.043], [8.311, 2.831, 20.167], [6.197, 8.238, 23.434], [9.382, 8.404, 19.651], [7.343, 2.992, 23.852], [0.939, 8.242, 23.427], [3.194, 9.958, 20.178], [3.528, 9.994, 22.339], [4.899, 9.994, 23.811], [9.176, 6.482, 20.264], [2.085, 9.992, 23.86], [1.923, 10.187, 16.562], [4.313, 7.365, 19.353], [6.798, 0.882, 19.791], [6.186, 9.469, 19.545], [10.146, 6.492, 23.794], [4.9, 6.493, 23.816], [9.957, 4.324, 18.838], [4.764, 0.562, 14.081], [1.915, 6.053, 19.611], [2.426, 8.115, 19.402], [5.789, 4.792, 13.385], [1.073, 4.321, 20.078], [8.777, 2.992, 22.319], [3.036, 1.369, 19.453], [2.412, 1.243, 22.044], [10.188, 4.739, 21.841], [9.332, 2.658, 16.575], [2.415, 8.245, 22.046], [4.938, 4.746, 21.856], [0.666, 8.93, 19.361], [10.144, 9.997, 23.793], [7.659, 1.24, 22.041], [0.183, 4.727, 14.525], [9.67, 2.051, 18.414], [7.716, 1.255, 18.086], [7.086, 6.972, 13.887], [3.511, 0.946, 12.514], [0.468, 2.234, 14.29], [8.727, 7.478, 13.466], [7.877, 10.401, 12.97], [5.416, 8.974, 16.856], [9.361, 7.646, 15.125], [7.344, 3.34, 14.744], [0.405, 9.541, 13.273], [8.727, 5.35, 16.14], [2.736, 1.172, 17.537], [5.761, 7.888, 20.198], [0.521, 9.952, 15.027], [4.685, 4.723, 18.613], [8.871, 8.065, 17.79], [1.922, 5.829, 12.786], [5.625, 1.426, 15.65]]}, "structure_after_r2SCAN": {"cell_angstrom": [10.5, 10.5, 29.0], "elements": "O O O O O Si Si O O O O O O O Si O O Si O O O Si Si Si Si O O Si O O O Si O Si O O O O O O O Si O O O Si O Si O O Si Si O O Si O Si O O Si Si O O O Si O Si O O Si O Si Hf Hf Hf Hf Hf O O O O Hf O O Hf O Hf Hf Hf O O O O Hf O Hf O O O O O O O O O O O O O O O Hf Hf O Hf O Hf O O O Hf O Hf O O O O Hf O Hf O Hf Hf Hf O O O O O O O O O Hf O O O Ra Al Al Ra O O Al Ra O Al O Ra O O O", "tags": "111011110011111000011110100010110000011011011000010000010010110001100001212121212122212122111222111222212211211212212212111122111111212212212211111111111111111111", "positions_angstrom": [[8.017, 0.853, 13.991], [2.662, 7.658, 10.407], [2.165, 4.599, 9.903], [6.349, 4.383, 5.618], [6.945, 9.016, 9.06], [5.708, 6.146, 13.287], [1.88, 3.593, 11.131], [5.353, 6.417, 11.667], [3.03, 7.819, 5.971], [0.044, 4.913, 8.349], [10.457, 0.394, 9.636], [9.797, 6.141, 12.692], [7.702, 10.286, 11.282], [7.567, 5.113, 10.852], [1.146, 0.577, 10.708], [4.617, 9.996, 6.139], [5.6, 1.878, 5.625], [1.66, 4.864, 8.405], [2.139, 3.711, 7.373], [1.723, 8.394, 13.101], [7.499, 7.662, 11.211], [7.827, 3.544, 10.615], [2.485, 8.841, 9.317], [7.954, 4.515, 5.883], [6.656, 6.399, 10.674], [3.749, 8.804, 8.32], [10.024, 2.492, 7.304], [2.183, 3.877, 5.752], [6.666, 2.942, 9.697], [4.959, 3.397, 7.698], [0.553, 3.918, 12.006], [0.514, 5.188, 13.092], [3.728, 3.622, 5.322], [8.817, 10.15, 6.019], [9.662, 0.844, 5.287], [1.021, 2.878, 5.157], [1.15, 9.013, 8.317], [5.521, 2.131, 12.777], [6.262, 6.497, 9.128], [2.187, 6.271, 7.81], [5.933, 9.556, 13.426], [4.166, 2.132, 11.757], [5.723, 0.973, 8.097], [9.392, 8.593, 9.826], [2.413, 10.19, 10.225], [6.803, 7.678, 8.169], [1.872, 5.429, 5.343], [10.202, 9.527, 8.801], [5.679, 7.827, 7.0], [1.572, 2.119, 10.588], [5.149, 3.364, 6.07], [10.038, 2.383, 5.676], [9.385, 9.998, 7.52], [8.171, 4.303, 7.498], [5.798, 0.552, 6.515], [4.423, 2.022, 10.156], [9.48, 3.697, 8.246], [8.848, 3.365, 5.136], [7.863, 3.032, 12.164], [4.233, 8.568, 6.805], [7.908, 9.008, 10.374], [9.169, 3.25, 9.772], [7.244, 10.468, 6.135], [8.555, 5.945, 5.366], [9.135, 7.288, 6.085], [3.277, 3.476, 11.979], [5.41, 2.346, 8.894], [8.223, 7.359, 7.444], [0.26, 7.228, 6.263], [1.817, 6.752, 6.298], [8.934, 8.699, 5.284], [6.705, 3.186, 13.33], [0.687, 0.269, 23.28], [7.743, 3.901, 19.536], [3.281, 2.019, 22.195], [9.156, 8.817, 16.365], [8.53, 5.519, 22.172], [4.412, 6.837, 13.939], [2.165, 3.768, 21.9], [6.26, 5.355, 19.886], [7.41, 3.77, 21.888], [3.019, 7.273, 12.337], [4.652, 2.023, 23.669], [7.094, 9.014, 23.705], [5.946, 0.268, 23.292], [4.875, 0.663, 19.046], [3.282, 5.521, 22.193], [7.381, 1.231, 15.865], [8.528, 9.019, 22.171], [1.838, 2.017, 23.716], [3.38, 9.75, 15.107], [0.813, 1.492, 19.364], [8.509, 9.243, 20.114], [5.947, 3.769, 23.289], [9.896, 2.019, 23.647], [0.691, 3.767, 23.282], [7.542, 9.625, 15.759], [9.054, 8.863, 13.119], [0.555, 0.188, 12.169], [4.691, 0.275, 21.71], [4.692, 7.269, 21.708], [7.095, 5.519, 23.703], [1.837, 5.52, 23.709], [10.381, -0.506, 17.554], [7.411, 7.268, 21.884], [9.938, 0.272, 21.69], [2.97, 2.357, 20.112], [2.461, 8.07, 17.227], [9.939, 7.273, 21.692], [6.996, 3.535, 17.836], [8.077, 1.895, 20.062], [5.948, 7.267, 23.287], [9.045, 7.452, 19.431], [7.095, 2.02, 23.705], [0.69, 7.27, 23.28], [2.834, 9.026, 20.005], [3.28, 9.022, 22.192], [4.651, 9.022, 23.664], [8.808, 5.565, 20.089], [1.836, 9.02, 23.713], [1.82, 9.703, 16.332], [4.162, 6.572, 18.866], [6.628, -0.07, 19.645], [6.046, 8.534, 19.529], [9.897, 5.52, 23.646], [4.651, 5.521, 23.668], [9.77, 3.462, 18.821], [4.624, 0.328, 14.027], [1.918, 5.105, 19.486], [2.29, 7.293, 19.037], [5.814, 4.541, 13.327], [0.942, 3.452, 19.98], [8.528, 2.02, 22.172], [2.875, 0.496, 19.312], [2.163, 0.272, 21.897], [9.939, 3.768, 21.694], [9.26, 1.918, 16.54], [2.166, 7.273, 21.899], [4.689, 3.774, 21.709], [0.328, 7.389, 18.784], [9.895, 9.025, 23.646], [7.41, 0.269, 21.894], [0.38, 4.549, 14.547], [9.518, 1.241, 18.364], [7.6, 0.398, 17.982], [7.09, 6.724, 13.881], [3.435, 0.905, 12.498], [-0.168, 2.053, 13.935], [8.773, 7.18, 13.595], [7.611, 9.987, 13.012], [5.338, 8.133, 16.344], [9.47, 7.271, 15.214], [7.36, 3.128, 14.796], [0.294, 9.329, 13.257], [9.008, 4.866, 16.331], [2.518, 0.664, 17.416], [5.49, 6.935, 19.957], [0.294, 9.822, 14.981], [4.42, 3.812, 18.284], [8.236, 7.521, 17.642], [1.993, 5.74, 12.722], [5.416, 1.24, 15.591]]}, "run_times": ["melt and quench of 2 cells with the learned potential PET-MAD, 64 runs (162 atoms): 1,942 to 4,843 s each on 4 vCPUs (AMD EPYC, Intel Xeon).", "r²SCAN relaxation, 128 runs (162 atoms): 213 to 3,487 s each on 16 vCPUs (AMD EPYC, Intel Xeon).", "HSE06 single point, 4 runs (162 atoms): 489 to 642 s each on 16 vCPUs (AMD EPYC)."]}